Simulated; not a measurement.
{"formula": "CdAl4P4Se", "space_group": "R3m", "property": "large polarons", "method": {"name": "r²SCAN, by Fröhlich's model and Feynman's solution of it, from the band masses, the Born charges and the vibrations at Γ", "program": "dft", "known_error": "In our tests on six simple semiconductors and halides, the electrons' coupling lay within 20% of the value that follows from measurements in five (listed by Devreese, arXiv:cond-mat/0004497) and was half of it in CuCl (whose measured phonon we took from memory), and holes, edges of d or f bands and compounds of Pb, Bi or Po weren't tested."}, "notes": ["Spin–orbit coupling is left out. Where an edge is made of the levels of Se, other than s levels, it can change that carrier's mass severalfold, and the other values change with the mass.", "Masses are in electron masses, at the polar phonons' energy from each band edge, and α is the Fröhlich coupling. The model leaves out short-range forces, which can trap a carrier whatever its α.", "Here k is in the reciprocal vectors of the cell that is given.", "The remaining notes are on the crystal's structure and ground state.", "The gap in r²SCAN is typically 20 to 30% too narrow, by our tests."], "values": {"electron_frohlich_coupling": 0.398, "electron_polaron_binding_meV": 18, "electron_polaron_mass_m_e": 0.4, "hole_frohlich_coupling": 0.659, "hole_polaron_binding_meV": 31, "hole_polaron_mass_m_e": 1.3, "mean_longitudinal_polar_phonon_meV": 45}, "structure": {"cell": {"a": 3.923, "c": 49.153}, "sites": [["Cd", "3a", 0, 0, 0], ["Al", "3a", 0, 0, 0.1938], ["Al", "3a", 0, 0, 0.3992], ["Al", "3a", 0, 0, 0.5909], ["Al", "3a", 0, 0, 0.7965], ["P", "3a", 0, 0, 0.0507], ["P", "3a", 0, 0, 0.2423], ["P", "3a", 0, 0, 0.4477], ["P", "3a", 0, 0, 0.845], ["Se", "3a", 0, 0, 0.6396]], "relaxed_in": "r²SCAN", "starting_structure": "a calculated one, made by putting other elements into a structure from the Materials Project or the Crystallography Open Database and relaxing it with the learned potential PET-OMat"}, "ground_state": {"method": "r²SCAN", "program": "dft", "energy_above_hull_meV_per_atom": 32, "magnetic_order": "none"}, "notes_on_the_results": {"notes": ["ε∞ is 7.21 and ε₀ is 9.72, and 1/ε∞ − 1/ε₀, as a mean over directions, is 0.0358. The longitudinal polar modes that screen most lie between 21 and 60 meV.", "Electrons, at the zone-boundary point k = (0, 0.5, 1): the conductivity mass is 0.37, and α uses ⟨√m⟩² = 0.39. Summed over the polar modes, α is 0.40, and with a mean phonon of 46 meV the length √(ħ/2mω) is 14.7 Å. The polaron is bound by 18.3 meV, and its mass is 0.40. With the band's anisotropy, the coupling adds to the polaron's mass, to first order, as α = 0.44 would in a round band. By direction and band, the masses run from about 0.24 to 0.92 or more, so one mass stands for them only roughly.", "Holes, at Γ: the conductivity mass is 1.1, and α uses ⟨√m⟩² = 1.1, over 2 bands. Summed over the polar modes, α is 0.66, and with a mean phonon of 46 meV the length √(ħ/2mω) is 8.7 Å. The polaron is bound by 30.7 meV, and its mass is 1.3. With the band's anisotropy, the coupling adds to the polaron's mass, to first order, as α = 0.84 would in a round band. By direction and band, the masses run from about 0.19 to 6.0 or more, so one mass stands for them only roughly.", "Each band within 0.12 eV of an edge is calculated out to 0.4 Å⁻¹ from it, and interpolated smoothly between the calculated directions. The conductivity mass is from the carriers' mean squared speed in those bands, by Boltzmann's weights. Their kT is set to two fifths of the phonons' energy, so that a parabolic band's current would be carried at that energy.", "For the coupling and the range of masses, a band is taken as a parabola in each direction, which understates α and the polaron's mass where it flattens further out. Where it doesn't reach the phonons' energy, the parabola is fitted where it comes nearest to that, and is rough. In the coupling, a split-off band counts by its Boltzmann factor at 300 K, or is left out if it's over 0.04 eV away and flat in some direction. A polaron's mass is the conductivity mass times the factor that Feynman's whole solution gives for the ellipsoid that best fits its band."]}, "run_times": {"this_property": ["r²SCAN DFPT Γ-point phonons, permittivity and Born charges with their ground state (10 atoms, 100 k-points, further k-points of its own for the field's response): 43 s on 16 vCPUs (AMD EPYC).", "r²SCAN single point with band energies, 3 runs (10 atoms, 49 k-points): from 16 s (bands at 56 k-points) to 34 s (bands at 169 k-points) on 4 vCPUs, summing to 70 s.", "Together these used 16 vCPU-minutes."]}}